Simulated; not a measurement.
{"pair": "Ne–Rh", "atomic_numbers": [10, 45], "series": ["Short-range repulsion between Ne and another atom", "Short-range repulsion between Rh and another atom"], "about": "The energy of two neutral atoms as they're pushed together, over that of the separate atoms in the same method. It sets how an ion scatters and slows in plasma etching, sputtering and implantation. Each value is that of the lowest electronic state found with the nuclei at rest. A real collision can be too fast to stay in that state, and can eject electrons, and in a solid the neighbours change the last few eV.", "method": "All-electron calculations in PySCF, spin-unrestricted, with scalar relativity (spin-free X2C), Gaussian nuclei, density fitting and no spin–orbit coupling. The basis is Dyall's uncontracted all-electron triple-zeta one, to which we added even-tempered diffuse functions, and d and f functions in its gaps. It has no counterpoise correction. Of the functionals, r²SCAN is the main one, and only ωB97M-V has a term for dispersion.", "search": "At each distance r²SCAN searched the spins and the numbers of filled σ, π, δ and φ orbitals, in the like double-zeta basis, with real orbitals and the symmetry C2v. It moved one electron at a time, tried the neighbouring distances' configurations and orbitals, and tried opposite spins on the two atoms. The other methods ranked up to twelve of its configurations within 2 eV of its lowest, in that basis. Its own lowest few and each of theirs were then run in the triple-zeta basis, where each method gives its lowest. They all start from r²SCAN's orbitals, so they can miss a state that it puts higher or lacks, as where Hartree–Fock would part the two spins further, or slide into another of the same symmetry. No solution's stability was tested, so one may be a saddle point, and too high. For each free atom, up to eight within 2 eV were run in every method. A d-block atom was also run from every high-spin filling of its s and d orbitals, and of their hybrids. Under about 100 eV, Hartree–Fock then made a like search of its own for the pair, and gives the lower of its two results. MP2 and CCSD(T) weren't run on that search's states.", "correlated_methods": "CCSD(T) is unrestricted MP2 in the triple-zeta basis, plus the difference between CCSD(T) and MP2 in the double-zeta one, without its highest empty orbitals. For the pair it's the lowest over the configurations that are lowest in r²SCAN, ωB97M-V or MP2. A run with an amplitude over 0.6 has broken down, and isn't counted, for the pair or for an atom. CCSD(T) also needs the same Hartree–Fock determinant in both bases. So under 100 eV it isn't given where a jump in the difference between their MP2 correlation energies suggests otherwise, as at about 0.2% of points. MP2 and CCSD(T) correlate the outer 35 of the 55 electrons, and are given only at distances where a gap still lies between those and the rest. In MP2 tests of four heavy pairs that freeze shallow shells, that raised the repulsion by up to 4% at 20 to 110 eV, and by up to 16% at a few eV.", "formulas": "ZBL, Kr–C and Molière aren't calculations of this pair. They're the general screened Coulomb formulas that simulators of sputtering and implantation use, with the last two on Firsov's screening length, as in SDTrimSP's manual (Mutzke et al., report IPP 2019-02).", "numerical_checks": "A sample of 89 pairs was searched again, about twice as widely. Atoms with open d shells are the hardest to search, and there is one such atom in 39 of those pairs, and two in 14. Of the sample's 1845 distances, the second search was over 0.05 eV lower at 5 (at worst by 0.08 eV, for Mg–La at 2.2 Å, or 4% of its energy of 2.11 eV), and the first at 4 (at worst by 0.12 eV, for Br–Zr at 2 Å, or 7.1% of its energy of -1.67 eV). At 24 test geometries of 12 pairs, a much finer grid, exact integrals on the same density, and dropping fewer nearly dependent functions each moved r²SCAN's repulsion by at most 0.004 eV, and at most 0.7%.", "lab_check": "This sort of pair hasn't been checked against measurements, which we have only for pairs of noble gases. Pairs of noble gases missed our check against 26 curves of 14 pairs, which were fitted to the scattering of fast beams between 1954 and 1974, and mostly come from one review (Leonas, Sov. Phys. Usp. 15, 266 (1973)). At the middles of those curves, from 0.4 to 78 eV, r²SCAN's closest approach is off by a mean 5.4% (the mark was 5%, the signed mean is +3.7% and the worst 13%), CCSD(T)'s by 5.4% and the ZBL formula's by 9.7%. In its changes between pairs, of a mean 0.61 Å, r²SCAN is off by 21% (the mark was a third), with the right sign in 219 of the 222 over 0.1 Å.", "doubts": ["Some of these results are doubtful; see the notes after them."], "free_atoms_in_r²SCAN": {"Ne": {"spin": 0, "highest_filled_level_eV": -13.97}, "Rh": {"spin": 3, "highest_filled_level_eV": -4.94, "spin_in_other_methods": {"LDA": 1, "MP2": 1}}}, "energies_eV": [{"distance_Å": 0.2, "r²SCAN": 8432.5, "LDA": 8418.0, "PBE0": 8430.7, "ωB97M-V": 8433.6, "Hartree–Fock": 8441.7, "ZBL": 8326.5, "Kr–C": 8229.0, "Molière": 7977.7}, {"distance_Å": 0.25, "r²SCAN": 5200.0, "LDA": 5188.3, "PBE0": 5198.5, "ωB97M-V": 5201.0, "Hartree–Fock": 5208.2, "MP2": 5202.3, "CCSD(T)": 5203.3, "ZBL": 5166.4, "Kr–C": 5150.8, "Molière": 5091.7}, {"distance_Å": 0.3, "r²SCAN": 3385.6, "LDA": 3375.6, "PBE0": 3384.4, "ωB97M-V": 3386.4, "Hartree–Fock": 3391.8, "MP2": 3386.4, "CCSD(T)": 3387.4, "ZBL": 3390.7, "Kr–C": 3411.0, "Molière": 3469.5}, {"distance_Å": 0.35, "r²SCAN": 2322.0, "LDA": 2313.0, "PBE0": 2321.0, "ωB97M-V": 2322.8, "Hartree–Fock": 2327.5, "MP2": 2322.5, "CCSD(T)": 2323.5, "ZBL": 2319.7, "Kr–C": 2350.8, "Molière": 2475.0}, {"distance_Å": 0.4, "r²SCAN": 1662.5, "LDA": 1654.4, "PBE0": 1661.6, "ωB97M-V": 1663.2, "Hartree–Fock": 1667.5, "MP2": 1662.9, "CCSD(T)": 1663.8, "ZBL": 1639.4, "Kr–C": 1669.6, "Molière": 1824.6}, {"distance_Å": 0.45, "r²SCAN": 1218.0, "LDA": 1211.2, "PBE0": 1217.2, "ωB97M-V": 1218.6, "Hartree–Fock": 1221.7, "MP2": 1218.2, "CCSD(T)": 1218.7, "ZBL": 1189.4, "Kr–C": 1214.7, "Molière": 1377.8}, {"distance_Å": 0.5, "r²SCAN": 891.5, "LDA": 885.7, "PBE0": 890.5, "ωB97M-V": 891.4, "Hartree–Fock": 893.1, "MP2": 891.1, "CCSD(T)": 891.0, "ZBL": 881.7, "Kr–C": 901.4, "Molière": 1059.2}, {"distance_Å": 0.6, "r²SCAN": 487.1, "LDA": 482.6, "PBE0": 486.1, "ωB97M-V": 486.6, "Hartree–Fock": 486.9, "MP2": 486.0, "CCSD(T)": 485.8, "ZBL": 509.9, "Kr–C": 520.8, "Molière": 650.3}, {"distance_Å": 0.7, "r²SCAN": 283.1, "LDA": 279.1, "PBE0": 282.4, "ωB97M-V": 282.6, "Hartree–Fock": 284.0, "MP2": 282.8, "CCSD(T)": 282.3, "ZBL": 310.6, "Kr–C": 316.5, "Molière": 413.2}, {"distance_Å": 0.8, "r²SCAN": 173.7, "LDA": 170.2, "PBE0": 173.3, "ωB97M-V": 173.5, "Hartree–Fock": 176.4, "MP2": 173.2, "CCSD(T)": 173.5, "ZBL": 196.6, "Kr–C": 199.9, "Molière": 268.8}, {"distance_Å": 0.9, "r²SCAN": 110.1, "LDA": 107.0, "PBE0": 109.9, "ωB97M-V": 110.1, "Hartree–Fock": 112.9, "MP2": 110.7, "CCSD(T)": 110.5, "ZBL": 128.2, "Kr–C": 130.0, "Molière": 177.8}, {"distance_Å": 1.0, "r²SCAN": 70.57, "LDA": 67.78, "PBE0": 70.36, "ωB97M-V": 70.6, "Hartree–Fock": 73.43, "MP2": 70.37, "CCSD(T)": 70.76, "ZBL": 85.66, "Kr–C": 86.58, "Molière": 119.2}, {"distance_Å": 1.1, "r²SCAN": 45.1, "LDA": 42.61, "PBE0": 44.95, "ωB97M-V": 45.13, "Hartree–Fock": 47.8, "MP2": 44.85, "CCSD(T)": 45.22, "ZBL": 58.38, "Kr–C": 58.69, "Molière": 80.66}, {"distance_Å": 1.2, "r²SCAN": 28.69, "LDA": 26.51, "PBE0": 28.63, "ωB97M-V": 28.72, "Hartree–Fock": 31.2, "MP2": 28.42, "CCSD(T)": 28.75, "ZBL": 40.49, "Kr–C": 40.35, "Molière": 55.07}, {"distance_Å": 1.3, "r²SCAN": 18.24, "LDA": 16.36, "PBE0": 18.18, "ωB97M-V": 18.1, "Hartree–Fock": 20.4, "MP2": 17.96, "CCSD(T)": 18.27, "ZBL": 28.53, "Kr–C": 28.05, "Molière": 37.86}, {"distance_Å": 1.4, "r²SCAN": 11.55, "LDA": 9.837, "PBE0": 11.46, "ωB97M-V": 11.29, "Hartree–Fock": 13.43, "MP2": 11.33, "CCSD(T)": 11.56, "ZBL": 20.39, "Kr–C": 19.68, "Molière": 26.18}, {"distance_Å": 1.5, "r²SCAN": 7.364, "LDA": 5.838, "PBE0": 7.296, "ωB97M-V": 7.044, "Hartree–Fock": 8.968, "MP2": 7.178, "CCSD(T)": 7.356, "ZBL": 14.77, "Kr–C": 13.91, "Molière": 18.2}, {"distance_Å": 1.6, "r²SCAN": 4.681, "LDA": 3.427, "PBE0": 4.741, "ωB97M-V": 4.414, "Hartree–Fock": 6.004, "MP2": 4.599, "CCSD(T)": 4.762, "ZBL": 10.83, "Kr–C": 9.886, "Molière": 12.71}, {"distance_Å": 1.8, "r²SCAN": 2.006, "LDA": 1.064, "PBE0": 2.096, "ωB97M-V": 1.71, "Hartree–Fock": 2.682, "MP2": 1.77, "CCSD(T)": 2.134, "ZBL": 6.013, "Kr–C": 5.067, "Molière": 6.266}, {"distance_Å": 2.0, "r²SCAN": 0.941, "LDA": 0.258, "PBE0": 1.07, "ωB97M-V": 0.654, "Hartree–Fock": 1.279, "MP2": 0.81, "CCSD(T)": 1.071, "ZBL": 3.47, "Kr–C": 2.636, "Molière": 3.128}, {"distance_Å": 2.2, "r²SCAN": 0.405, "LDA": 0.029, "PBE0": 0.516, "ωB97M-V": 0.249, "Hartree–Fock": 0.672, "MP2": 0.54, "CCSD(T)": 0.516, "ZBL": 2.067, "Kr–C": 1.386, "Molière": 1.578}, {"distance_Å": 2.4, "r²SCAN": 0.178, "LDA": -0.056, "PBE0": 0.262, "ωB97M-V": 0.14, "Hartree–Fock": 0.386, "MP2": 0.285, "CCSD(T)": 0.265, "ZBL": 1.264, "Kr–C": 0.736, "Molière": 0.802}, {"distance_Å": 2.6, "r²SCAN": 0.076, "LDA": -0.024, "PBE0": 0.138, "ωB97M-V": 0.103, "Hartree–Fock": 0.236, "MP2": 0.157, "CCSD(T)": 0.141, "ZBL": 0.789, "Kr–C": 0.393, "Molière": 0.411}, {"distance_Å": 2.8, "r²SCAN": 0.029, "LDA": -0.072, "PBE0": 0.072, "ωB97M-V": 0.002, "Hartree–Fock": 0.15, "MP2": 0.087, "CCSD(T)": 0.076, "ZBL": 0.501, "Kr–C": 0.211, "Molière": 0.212}], "closest_approach": {"about": "The turning point of a head-on collision with that energy in the centre-of-mass frame, by interpolating each method's energies.", "values": [{"energy_eV": 1, "distance_Å": {"r²SCAN": 1.984, "LDA": 1.81, "PBE0": 2.019, "ωB97M-V": 1.912, "Hartree–Fock": 2.073, "MP2": 1.935, "CCSD(T)": 2.019, "ZBL": 2.498, "Kr–C": 2.303, "Molière": 2.335}, "formulas'_errors_in_%_of_r²SCAN's_distance": {"ZBL": 25.9, "Kr–C": 16.0, "Molière": 17.6}, "of_the_methods_but_Hartree–Fock": {"spread_in_%_of_r²SCAN's_distance": 10.5, "against_ZBL": "all stop the atoms closer together"}}, {"energy_eV": 3, "distance_Å": {"r²SCAN": 1.702, "LDA": 1.624, "PBE0": 1.709, "ωB97M-V": 1.681, "Hartree–Fock": 1.771, "MP2": 1.688, "CCSD(T)": 1.712, "ZBL": 2.055, "Kr–C": 1.96, "Molière": 2.012}, "formulas'_errors_in_%_of_r²SCAN's_distance": {"ZBL": 20.7, "Kr–C": 15.1, "Molière": 18.2}, "of_the_methods_but_Hartree–Fock": {"spread_in_%_of_r²SCAN's_distance": 5.2, "against_ZBL": "all stop the atoms closer together"}}, {"energy_eV": 10, "distance_Å": {"r²SCAN": 1.432, "LDA": 1.397, "PBE0": 1.43, "ωB97M-V": 1.426, "Hartree–Fock": 1.473, "MP2": 1.427, "CCSD(T)": 1.432, "ZBL": 1.626, "Kr–C": 1.597, "Molière": 1.667}, "formulas'_errors_in_%_of_r²SCAN's_distance": {"ZBL": 13.6, "Kr–C": 11.5, "Molière": 16.4}, "of_the_methods_but_Hartree–Fock": {"spread_in_%_of_r²SCAN's_distance": 2.5, "against_ZBL": "all stop the atoms closer together"}}, {"energy_eV": 30, "distance_Å": {"r²SCAN": 1.19, "LDA": 1.174, "PBE0": 1.19, "ωB97M-V": 1.19, "Hartree–Fock": 1.209, "MP2": 1.188, "CCSD(T)": 1.191, "ZBL": 1.285, "Kr–C": 1.281, "Molière": 1.363}, "formulas'_errors_in_%_of_r²SCAN's_distance": {"ZBL": 8.0, "Kr–C": 7.7, "Molière": 14.5}, "of_the_methods_but_Hartree–Fock": {"spread_in_%_of_r²SCAN's_distance": 1.4, "against_ZBL": "all stop the atoms closer together"}}, {"energy_eV": 100, "distance_Å": {"r²SCAN": 0.922, "LDA": 0.915, "PBE0": 0.921, "ωB97M-V": 0.922, "Hartree–Fock": 0.928, "MP2": 0.923, "CCSD(T)": 0.922, "ZBL": 0.961, "Kr–C": 0.964, "Molière": 1.045}, "formulas'_errors_in_%_of_r²SCAN's_distance": {"ZBL": 4.3, "Kr–C": 4.6, "Molière": 13.4}, "of_the_methods_but_Hartree–Fock": {"spread_in_%_of_r²SCAN's_distance": 0.8, "against_ZBL": "all stop the atoms closer together"}}, {"energy_eV": 300, "distance_Å": {"r²SCAN": 0.689, "LDA": 0.686, "PBE0": 0.688, "ωB97M-V": 0.688, "Hartree–Fock": 0.689, "MP2": 0.689, "CCSD(T)": 0.688, "ZBL": 0.707, "Kr–C": 0.711, "Molière": 0.774}, "formulas'_errors_in_%_of_r²SCAN's_distance": {"ZBL": 2.7, "Kr–C": 3.3, "Molière": 12.4}, "of_the_methods_but_Hartree–Fock": {"spread_in_%_of_r²SCAN's_distance": 0.4, "against_ZBL": "all stop the atoms closer together"}}, {"energy_eV": 1000, "distance_Å": {"r²SCAN": 0.4816, "LDA": 0.4806, "PBE0": 0.4814, "ωB97M-V": 0.4816, "Hartree–Fock": 0.482, "MP2": 0.4816, "CCSD(T)": 0.4816, "ZBL": 0.4786, "Kr–C": 0.4823, "Molière": 0.511}, "formulas'_errors_in_%_of_r²SCAN's_distance": {"ZBL": -0.6, "Kr–C": 0.1, "Molière": 6.2}, "of_the_methods_but_Hartree–Fock": {"spread_in_%_of_r²SCAN's_distance": 0.2, "against_ZBL": "all stop the atoms farther apart"}}, {"energy_eV": 3000, "distance_Å": {"r²SCAN": 0.3154, "LDA": 0.315, "PBE0": 0.3153, "ωB97M-V": 0.3154, "Hartree–Fock": 0.3156, "MP2": 0.3154, "CCSD(T)": 0.3154, "ZBL": 0.3156, "Kr–C": 0.3167, "Molière": 0.3208}, "formulas'_errors_in_%_of_r²SCAN's_distance": {"ZBL": 0.1, "Kr–C": 0.4, "Molière": 1.7}, "of_the_methods_but_Hartree–Fock": {"spread_in_%_of_r²SCAN's_distance": 0.2, "against_ZBL": "all stop the atoms closer together"}}]}, "momentum_transfer_cross_section": {"about": "The classical scattering integral of 1 − cos θ over the impact area, at that energy in the centre-of-mass frame, by our own quadrature. A calculated curve counts only where it's positive, so the pair's attraction is left out. The nuclear stopping is the energy that the moving atom loses to one at rest, integrated over the impact area, and so is that area times half its loss in a head-on collision. It's for the elements' mean masses, and leaves out electronic stopping.", "values": [{"energy_eV": 100, "area_Å²": {"r²SCAN": 3.15, "LDA": 3.11, "PBE0": 3.15, "ωB97M-V": 3.16, "Hartree–Fock": 3.21, "MP2": 3.15, "CCSD(T)": 3.15, "ZBL": 3.48, "Kr–C": 3.5, "Molière": 4.06}, "formulas'_errors_in_%_of_r²SCAN's_area": {"ZBL": 10.4, "Kr–C": 11.1, "Molière": 28.9}, "nuclear_stopping": {"Ne on Rh": {"energy_in_the_laboratory_eV": 120, "eV_Å²": {"r²SCAN": 103.0, "ZBL": 114.0}}, "Rh on Ne": {"energy_in_the_laboratory_eV": 610, "eV_Å²": {"r²SCAN": 527.0, "ZBL": 582.0}}}}, {"energy_eV": 300, "area_Å²": {"r²SCAN": 1.84, "LDA": 1.82, "PBE0": 1.83, "ωB97M-V": 1.84, "Hartree–Fock": 1.85, "MP2": 1.84, "CCSD(T)": 1.84, "ZBL": 1.95, "Kr–C": 1.98, "Molière": 2.34}, "formulas'_errors_in_%_of_r²SCAN's_area": {"ZBL": 6.4, "Kr–C": 7.5, "Molière": 27.6}, "nuclear_stopping": {"Ne on Rh": {"energy_in_the_laboratory_eV": 359, "eV_Å²": {"r²SCAN": 181.0, "ZBL": 192.0}}, "Rh on Ne": {"energy_in_the_laboratory_eV": 1830, "eV_Å²": {"r²SCAN": 922.0, "ZBL": 981.0}}}}, {"energy_eV": 1000, "area_Å²": {"r²SCAN": 0.926, "LDA": 0.923, "PBE0": 0.925, "ωB97M-V": 0.926, "Hartree–Fock": 0.926, "MP2": 0.926, "CCSD(T)": 0.925, "ZBL": 0.939, "Kr–C": 0.953, "Molière": 1.11}, "formulas'_errors_in_%_of_r²SCAN's_area": {"ZBL": 1.4, "Kr–C": 2.9, "Molière": 19.3}, "nuclear_stopping": {"Ne on Rh": {"energy_in_the_laboratory_eV": 1196, "eV_Å²": {"r²SCAN": 304.0, "ZBL": 308.0}}, "Rh on Ne": {"energy_in_the_laboratory_eV": 6099, "eV_Å²": {"r²SCAN": 1550.0, "ZBL": 1570.0}}}}, {"energy_eV": 3000, "area_Å²": {"r²SCAN": 0.436, "LDA": 0.434, "PBE0": 0.435, "ωB97M-V": 0.436, "Hartree–Fock": 0.436, "MP2": 0.436, "CCSD(T)": 0.436, "ZBL": 0.432, "Kr–C": 0.438, "Molière": 0.472}, "formulas'_errors_in_%_of_r²SCAN's_area": {"ZBL": -0.8, "Kr–C": 0.5, "Molière": 8.3}, "nuclear_stopping": {"Ne on Rh": {"energy_in_the_laboratory_eV": 3588, "eV_Å²": {"r²SCAN": 429.0, "ZBL": 425.0}}, "Rh on Ne": {"energy_in_the_laboratory_eV": 18298, "eV_Å²": {"r²SCAN": 2190.0, "ZBL": 2170.0}}}}]}, "electronic_states": {"about": "In r²SCAN. The screening is the energy as a share of the bare nuclei's repulsion. The spin is the excess of electrons with one spin over those with the other, or 2S. Where S² is well over S(S + 1), the determinant mixes several spin states, and its spin needn't be the true ground state's. Other methods' spins are given where their lowest configuration's differs. A dipole is positive if the second atom's end is. The next configuration's energy is over the lowest's, and is given only where one that was run lies within 1 eV. It has to differ in its numbers of σ, π, δ or φ electrons, or of doubly filled orbitals.", "values": [{"distance_Å": 0.2, "screening": 0.26, "electrons": "24 σ, 23 π, 8 δ", "spin": 1, "S²": 0.88, "highest_filled_level_eV": -4.85, "dipole_D": -1.56, "spin_in_other_methods": {"Hartree–Fock": 5}, "next_configuration_eV": 0.13, "starts_tried": 15}, {"distance_Å": 0.25, "screening": 0.201, "electrons": "23 σ, 24 π, 8 δ", "spin": 1, "S²": 0.78, "highest_filled_level_eV": -4.12, "dipole_D": 0.18, "starts_tried": 13}, {"distance_Å": 0.3, "screening": 0.157, "electrons": "23 σ, 24 π, 8 δ", "spin": 1, "S²": 0.77, "highest_filled_level_eV": -4.2, "dipole_D": 0.23, "starts_tried": 9}, {"distance_Å": 0.35, "screening": 0.125, "electrons": "23 σ, 24 π, 8 δ", "spin": 1, "S²": 0.76, "highest_filled_level_eV": -4.66, "dipole_D": 0.77, "starts_tried": 9}, {"distance_Å": 0.4, "screening": 0.103, "electrons": "23 σ, 24 π, 8 δ", "spin": 1, "S²": 0.76, "highest_filled_level_eV": -5.4, "dipole_D": 1.22, "starts_tried": 11}, {"distance_Å": 0.45, "screening": 0.0846, "electrons": "23 σ, 24 π, 8 δ", "spin": 1, "S²": 0.75, "highest_filled_level_eV": -4.92, "dipole_D": 1.87, "next_configuration_eV": 0.33, "starts_tried": 14}, {"distance_Å": 0.5, "screening": 0.0688, "electrons": "24 σ, 23 π, 8 δ", "spin": 1, "S²": 0.79, "highest_filled_level_eV": -5.0, "dipole_D": 0.46, "starts_tried": 12}, {"distance_Å": 0.6, "screening": 0.0451, "electrons": "24 σ, 23 π, 8 δ", "spin": 1, "S²": 0.79, "highest_filled_level_eV": -4.84, "dipole_D": 0.26, "spin_in_other_methods": {"Hartree–Fock": 3}, "next_configuration_eV": 0.53, "starts_tried": 13}, {"distance_Å": 0.7, "screening": 0.0306, "electrons": "24 σ, 23 π, 8 δ", "spin": 1, "S²": 0.79, "highest_filled_level_eV": -4.94, "dipole_D": -1.31, "starts_tried": 14}, {"distance_Å": 0.8, "screening": 0.0214, "electrons": "24 σ, 23 π, 8 δ", "spin": 1, "S²": 0.8, "highest_filled_level_eV": -4.41, "dipole_D": -2.54, "starts_tried": 14}, {"distance_Å": 0.9, "screening": 0.0153, "electrons": "24 σ, 23 π, 8 δ", "spin": 1, "S²": 0.77, "highest_filled_level_eV": -3.97, "dipole_D": -3.33, "starts_tried": 14}, {"distance_Å": 1.0, "screening": 0.0109, "electrons": "24 σ, 23 π, 8 δ", "spin": 1, "S²": 0.76, "highest_filled_level_eV": -3.89, "dipole_D": -3.55, "starts_tried": 14}, {"distance_Å": 1.1, "screening": 0.00766, "electrons": "24 σ, 23 π, 8 δ", "spin": 1, "S²": 0.76, "highest_filled_level_eV": -4.21, "dipole_D": -3.14, "next_configuration_eV": 0.8, "starts_tried": 10}, {"distance_Å": 1.2, "screening": 0.00531, "electrons": "24 σ, 23 π, 8 δ", "spin": 1, "S²": 0.76, "highest_filled_level_eV": -4.56, "dipole_D": -2.5, "next_configuration_eV": 0.4, "starts_tried": 15}, {"distance_Å": 1.3, "screening": 0.00366, "electrons": "24 σ, 23 π, 8 δ", "spin": 1, "S²": 0.76, "highest_filled_level_eV": -4.48, "dipole_D": -1.89, "next_configuration_eV": 0.08, "starts_tried": 18}, {"distance_Å": 1.4, "screening": 0.0025, "electrons": "23 σ, 24 π, 8 δ", "spin": 1, "S²": 0.75, "highest_filled_level_eV": -3.67, "dipole_D": -2.03, "next_configuration_eV": 0.11, "starts_tried": 17}, {"distance_Å": 1.5, "screening": 0.0017, "electrons": "23 σ, 24 π, 8 δ", "spin": 1, "S²": 0.75, "highest_filled_level_eV": -3.42, "dipole_D": -1.58, "next_configuration_eV": 0.01, "starts_tried": 18}, {"distance_Å": 1.6, "screening": 0.00116, "electrons": "24 σ, 24 π, 7 δ", "spin": 1, "S²": 0.85, "highest_filled_level_eV": -4.05, "dipole_D": -1.08, "next_configuration_eV": 0.12, "starts_tried": 18}, {"distance_Å": 1.8, "screening": 0.000557, "electrons": "24 σ, 24 π, 7 δ", "spin": 1, "S²": 1.09, "highest_filled_level_eV": -3.95, "dipole_D": -0.97, "spin_in_other_methods": {"Hartree–Fock": 3}, "next_configuration_eV": 0.24, "starts_tried": 22}, {"distance_Å": 2.0, "screening": 0.00029, "electrons": "24 σ, 24 π, 7 δ", "spin": 3, "S²": 3.75, "highest_filled_level_eV": -4.25, "dipole_D": -2.14, "spin_in_other_methods": {"LDA": 1, "PBE0": 1, "ωB97M-V": 1, "MP2": 1}, "next_configuration_eV": 0.05, "starts_tried": 23}, {"distance_Å": 2.2, "screening": 0.000138, "electrons": "24 σ, 24 π, 7 δ", "spin": 3, "S²": 3.75, "highest_filled_level_eV": -4.47, "dipole_D": -1.62, "spin_in_other_methods": {"LDA": 1, "ωB97M-V": 1}, "next_configuration_eV": 0.15, "starts_tried": 22}, {"distance_Å": 2.4, "screening": 6.57e-05, "electrons": "24 σ, 24 π, 7 δ", "spin": 3, "S²": 3.75, "highest_filled_level_eV": -4.62, "dipole_D": -1.2, "spin_in_other_methods": {"LDA": 1, "ωB97M-V": 1}, "next_configuration_eV": 0.1, "starts_tried": 22}, {"distance_Å": 2.6, "screening": 3.06e-05, "electrons": "24 σ, 24 π, 7 δ", "spin": 3, "S²": 3.75, "highest_filled_level_eV": -4.73, "dipole_D": -0.86, "spin_in_other_methods": {"LDA": 1}, "next_configuration_eV": 0.06, "starts_tried": 21}, {"distance_Å": 2.8, "screening": 1.27e-05, "electrons": "24 σ, 24 π, 7 δ", "spin": 3, "S²": 3.75, "highest_filled_level_eV": -4.8, "dipole_D": -0.6, "spin_in_other_methods": {"LDA": 1, "ωB97M-V": 1}, "next_configuration_eV": 0.03, "starts_tried": 21}]}, "convergence_with_the_basis": [{"distance_Å": 0.3, "r²SCAN_eV": {"double_zeta": 3407.8, "triple_zeta": 3385.6, "quadruple_zeta": 3383.7}, "triple_over_quadruple_in_%": 0.1}, {"distance_Å": 0.7, "r²SCAN_eV": {"double_zeta": 287.0, "triple_zeta": 283.1, "quadruple_zeta": 282.5}, "triple_over_quadruple_in_%": 0.2}, {"distance_Å": 1.2, "r²SCAN_eV": {"double_zeta": 29.2, "triple_zeta": 28.69, "quadruple_zeta": 28.65}, "triple_over_quadruple_in_%": 0.1}, {"distance_Å": 1.8, "r²SCAN_eV": {"double_zeta": 2.033, "triple_zeta": 2.006, "quadruple_zeta": 2.009}, "triple_over_quadruple_in_%": -0.1}], "against_VASP": {"about": "How close VASP's PAW files can come. These are other runs than those above: r²SCAN without spin and with Fermi smearing of 0.3 eV, for the pair and its atoms, so that both codes treat spin and occupations alike. The values are free energies. VASP had its PBE-made files, a cubic box of 11 Å and the stated cutoff. Its error is against PySCF with all electrons, and includes those of its frozen cores, its overlapping spheres, its cutoff and its box, and that of PySCF's basis. The box's reached 3.5% in tests with Cs, at 3 eV. VASP's error is given as a percentage only where the all-electron repulsion is over 3 eV. A null is a run that didn't converge or finish, as VASP's may not where its spheres overlap far.", "values": [{"distance_Å": 0.8, "all_electrons_eV": 173.2, "VASP_eV": {"Ne and Rh at 400 eV": 116.2, "Ne and Rh_pv at 400 eV": 187.2, "Ne_GW and Rh_sv_GW at 900 eV": 224.2}, "error_in_%": {"Ne and Rh at 400 eV": -32.9, "Ne and Rh_pv at 400 eV": 8.1, "Ne_GW and Rh_sv_GW at 900 eV": 29.4}}, {"distance_Å": 0.9, "all_electrons_eV": 109.7, "VASP_eV": {"Ne and Rh at 400 eV": 71.33, "Ne and Rh_pv at 400 eV": 110.4, "Ne_GW and Rh_sv_GW at 900 eV": 130.9}, "error_in_%": {"Ne and Rh at 400 eV": -35.0, "Ne and Rh_pv at 400 eV": 0.7, "Ne_GW and Rh_sv_GW at 900 eV": 19.3}}, {"distance_Å": 1.0, "all_electrons_eV": 70.16, "VASP_eV": {"Ne and Rh at 400 eV": 45.07, "Ne and Rh_pv at 400 eV": 65.54, "Ne_GW and Rh_sv_GW at 900 eV": 77.74}, "error_in_%": {"Ne and Rh at 400 eV": -35.8, "Ne and Rh_pv at 400 eV": -6.6, "Ne_GW and Rh_sv_GW at 900 eV": 10.8}}, {"distance_Å": 1.1, "all_electrons_eV": 44.66, "VASP_eV": {"Ne and Rh at 400 eV": 29.63, "Ne and Rh_pv at 400 eV": 40.17, "Ne_GW and Rh_sv_GW at 900 eV": 47.27}, "error_in_%": {"Ne and Rh at 400 eV": -33.7, "Ne and Rh_pv at 400 eV": -10.1, "Ne_GW and Rh_sv_GW at 900 eV": 5.8}}, {"distance_Å": 1.2, "all_electrons_eV": 28.16, "VASP_eV": {"Ne and Rh at 400 eV": 20.26, "Ne and Rh_pv at 400 eV": 25.6, "Ne_GW and Rh_sv_GW at 900 eV": 29.16}, "error_in_%": {"Ne and Rh at 400 eV": -28.1, "Ne and Rh_pv at 400 eV": -9.1, "Ne_GW and Rh_sv_GW at 900 eV": 3.5}}, {"distance_Å": 1.3, "all_electrons_eV": 17.59, "VASP_eV": {"Ne and Rh at 400 eV": 14.09, "Ne and Rh_pv at 400 eV": 16.67, "Ne_GW and Rh_sv_GW at 900 eV": 18.06}, "error_in_%": {"Ne and Rh at 400 eV": -19.9, "Ne and Rh_pv at 400 eV": -5.2, "Ne_GW and Rh_sv_GW at 900 eV": 2.6}}, {"distance_Å": 1.4, "all_electrons_eV": 10.91, "VASP_eV": {"Ne and Rh at 400 eV": 9.657, "Ne and Rh_pv at 400 eV": 10.79, "Ne_GW and Rh_sv_GW at 900 eV": 11.16}, "error_in_%": {"Ne and Rh at 400 eV": -11.5, "Ne and Rh_pv at 400 eV": -1.1, "Ne_GW and Rh_sv_GW at 900 eV": 2.3}}, {"distance_Å": 1.5, "all_electrons_eV": 6.729, "VASP_eV": {"Ne and Rh at 400 eV": 6.423, "Ne and Rh_pv at 400 eV": 6.841, "Ne_GW and Rh_sv_GW at 900 eV": 6.875}, "error_in_%": {"Ne and Rh at 400 eV": -4.6, "Ne and Rh_pv at 400 eV": 1.7, "Ne_GW and Rh_sv_GW at 900 eV": 2.2}}, {"distance_Å": 1.6, "all_electrons_eV": 4.148, "VASP_eV": {"Ne and Rh at 400 eV": 4.129, "Ne and Rh_pv at 400 eV": 4.253, "Ne_GW and Rh_sv_GW at 900 eV": 4.227}, "error_in_%": {"Ne and Rh at 400 eV": -0.5, "Ne and Rh_pv at 400 eV": 2.5, "Ne_GW and Rh_sv_GW at 900 eV": 1.9}}, {"distance_Å": 1.8, "all_electrons_eV": 1.596, "VASP_eV": {"Ne and Rh at 400 eV": 1.624, "Ne and Rh_pv at 400 eV": 1.638, "Ne_GW and Rh_sv_GW at 900 eV": 1.615}}, {"distance_Å": 2.0, "all_electrons_eV": 0.636, "VASP_eV": {"Ne and Rh at 400 eV": 0.653, "Ne and Rh_pv at 400 eV": 0.657, "Ne_GW and Rh_sv_GW at 900 eV": 0.641}}]}, "notes_on_the_results": {"doubts": ["At 0.9, 1.6, 1.8 Å a coupled-cluster amplitude is over 0.25, so one determinant describes the pair poorly, and MP2 and CCSD(T) are less sure there."]}, "run_times": ["a free atom's levels in PySCF, in r²SCAN and then Hartree–Fock, to choose its frozen core, 2 runs (1 atoms): 2 to 23 s each on 16 vCPUs (AMD EPYC).", "all-electron runs of a free atom in PySCF: a search of its configurations in r²SCAN, and then LDA, PBE0, ωB97M-V, Hartree–Fock, MP2 and CCSD(T), 2 runs (1 atoms): 15 to 180 s each on 16 vCPUs (AMD EPYC).", "all-electron runs of the pair at each distance in PySCF: a search of its configurations in r²SCAN, and then LDA, PBE0, ωB97M-V, Hartree–Fock, MP2 and CCSD(T) (2 atoms): 3,136 s on 32 vCPUs (AMD EPYC).", "a search of the pair's configurations, in all-electron Hartree–Fock in PySCF (2 atoms): 1,141 s on 16 vCPUs (Intel Xeon).", "all-electron runs of a free atom in PySCF, from each high-spin filling of its s and d orbitals: r²SCAN, LDA, PBE0, ωB97M-V, Hartree–Fock, MP2 and CCSD(T) (1 atoms): 327 s on 16 vCPUs (Intel Xeon).", "a wider search of the pair's configurations, in all-electron r²SCAN in PySCF (2 atoms): 409 s on 32 vCPUs (AMD EPYC).", "all-electron r²SCAN single points without spin in PySCF, of the pair and its atoms (2 atoms): 72 s on 16 vCPUs (AMD EPYC)."]}